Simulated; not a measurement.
{"material": "amorphous Al₇₃Si₁₆Zr₁₁ oxide", "nominal_atomic_percent": {"Al": 27.7, "O": 62.05, "Si": 6.07, "Zr": 4.17}, "how_its_cells_were_made": "The learned potential PET-MAD-S 1.6 cooled 6 melts of about 101 atoms (starting temperature 3200 to 3500 K) at 70 to 76 K/ps, with its pressure corrected to DFT's, to 45% of their starting temperature, and then to 300 K in a few ps. VASP, in r²SCAN+rVV10 without spin, then relaxed each glass's atoms and volume at 0 K. Springs kept the hot anions from pairing. So fast a quench leaves more disorder than a real glass has, and the composition may really crystallise or unmix.", "cell": "Number 3 of 6. One cell's values scatter about the glass's.", "atoms_in_the_cell": {"Al": 28, "O": 64, "Si": 6, "Zr": 5}, "structure": {"method": "A learned potential's quench, last relaxed in r²SCAN+rVV10 by our DFT code.", "cubic_cell_side_angstrom": 10.952, "positions_angstrom": {"Al": [[6.99, 6.89, 4.24], [1.98, 1.96, 3.69], [0.18, 9.24, 2.27], [3.62, 6.78, 4.94], [2.84, 10.64, 2.4], [10.24, 5.02, 8.59], [3.52, 7.01, 8.15], [0.69, 6.61, 7.14], [2.39, 4.25, 8.7], [6.64, 2.93, 0.17], [5.81, 9.71, 2.61], [1.6, 9.28, 8.51], [0.47, 1.22, 1.19], [9.91, 6.56, 0.82], [10.43, 3.46, 2.89], [0.58, 0.36, 7.21], [2.9, 4.36, 2.79], [5.02, 2.66, 2.45], [1.17, 4.66, 4.81], [1.83, 8.1, 0.67], [5.79, 9.17, 8.65], [5.39, 5.35, 6.26], [10.68, 10.29, 10.23], [3.57, 2.81, 6.11], [9.8, 3.96, 0.11], [7.64, 10.68, 10.92], [7.99, 4.42, 2.02], [4.82, 0.3, 0.06]], "O": [[5.35, 3.53, 9.99], [0.18, 7.69, 1.33], [1.0, 5.04, 8.0], [3.44, 5.57, 9.18], [7.27, 0.12, 6.0], [8.03, 4.11, 0.21], [6.41, 8.06, 2.73], [5.34, 9.6, 6.87], [9.78, 5.06, 1.82], [3.58, 3.15, 7.93], [2.96, 6.83, 0.63], [9.23, 4.65, 7.19], [2.0, 3.07, 5.36], [3.56, 2.8, 3.39], [8.45, 7.49, 0.93], [7.33, 8.29, 5.45], [2.12, 1.18, 1.81], [5.05, 3.72, 5.77], [10.72, 10.54, 1.19], [5.41, 6.35, 4.76], [7.3, 8.4, 8.27], [10.63, 2.78, 1.17], [7.12, 10.42, 1.7], [7.85, 3.26, 5.5], [0.06, 10.14, 8.42], [0.44, 1.04, 10.33], [4.31, 1.23, 5.96], [3.28, 8.45, 4.95], [1.97, 9.19, 2.07], [2.19, 10.38, 7.18], [7.35, 5.92, 2.7], [10.62, 0.5, 5.8], [0.18, 1.54, 3.45], [6.56, 5.82, 7.43], [9.0, 10.01, 10.22], [4.35, 8.25, 8.97], [1.41, 9.16, 10.27], [4.39, 10.25, 1.61], [4.14, 1.13, 9.62], [5.97, 6.66, 0.46], [6.44, 3.54, 1.9], [2.82, 5.53, 4.02], [10.19, 3.3, 9.42], [5.55, 9.95, 4.35], [5.31, 1.66, 1.02], [10.2, 5.6, 10.32], [8.79, 0.49, 3.76], [0.89, 1.91, 7.89], [2.66, 0.25, 4.08], [10.07, 6.87, 7.88], [6.03, 1.72, 3.7], [8.25, 5.93, 5.19], [1.23, 3.87, 3.06], [3.81, 6.16, 6.64], [3.98, 4.31, 1.46], [0.91, 6.21, 5.52], [7.74, 1.5, 0.3], [1.78, 3.3, 9.99], [10.76, 9.75, 3.84], [6.03, 2.09, 7.91], [10.29, 4.16, 4.68], [8.7, 3.07, 2.89], [6.05, 10.26, 10.11], [1.89, 7.68, 7.88]], "Si": [[6.5, 9.71, 5.69], [10.3, 0.29, 4.26], [8.93, 4.45, 5.62], [7.05, 7.09, 1.55], [0.6, 2.36, 9.39], [4.79, 2.42, 8.88]], "Zr": [[6.4, 1.95, 5.9], [8.08, 7.03, 7.2], [4.35, 5.61, 0.04], [7.6, 1.4, 2.51], [3.57, 10.25, 5.67]]}}, "density": {"method": "The volume that VASP's r²SCAN+rVV10 gave after the learned potential's quench.", "known_error": "It was 4% from the measured density (root mean square) in 45 oxide glasses and dense films.", "g_per_cm3": 3.04}, "thermal_conductivity": {"method": "Calculated by the harmonic theory of Allen and Feldman, in r²SCAN+rVV10 without spin, by our plane-wave PAW DFT code. That relaxed the cell's atoms again at its volume, to 0.003 eV/Å, and found its force constants by perturbation theory, at 500 eV and Γ. They were interpolated to 4×4×4 wavevectors, with the long-ranged forces of the Born charges. A mode's diffusivity sums its couplings to the others by the heat flux, and we gave that sum's delta function a Gaussian's standard deviation of 1.4 meV, which is four spacings of the lower half of the modes. The modes have Bose–Einstein statistics, and the structure is frozen at every temperature. Anharmonicity, the long free paths of sound waves, any electrons' heat and a film's interfaces are left out.", "known_error": "It usually reads low, and it failed its check on films. For about 55 bulk oxide glasses at room temperature, it gave a median 0.8 of the measured value, and 0.65 to 1.1 for eight in ten. About a quarter of those were measured as diffusivities, which we multiplied by our own heat capacities. For 19 oxide and nitride films the median was 0.8 too, but that range was 0.5 to 1.6, and it predicted the changes between one laboratory's films no better than assuming none. In–Zn and In–Ga–Zn oxides read 0.45 to 0.75, and no oxide of Hf or Zr could be checked. Other temperatures are nearly unchecked, and the cold values can be much lower still, as Si₃N₄'s was at 100 K.", "at_300_k_w_per_m_k": 1.0, "along_x_y_and_z_at_300_k_w_per_m_k": [0.995, 1.01, 0.998], "by_temperature_w_per_m_k": {"100 K": 0.435, "150 K": 0.644, "200 K": 0.8, "250 K": 0.915, "300 K": 1.0, "400 K": 1.11, "500 K": 1.18, "600 K": 1.22}}, "dielectric_response": {"method": "Perturbation theory in r²SCAN+rVV10 by our DFT code, on a shifted 2×2×2 mesh, with the ions' part from the harmonic modes at Γ. One soft mode can dominate that part in a cell.", "known_error": "These weren't themselves checked against measurements. In 356 oxide cells both constants were a median 2% above those of a method in VASP, whose static constant erred by about 25% against measured oxides. That one was 1.6 to 1.8 times too high for five of nine films with much La or Zr, and only 0.4 to 0.6 of the four highest measured constants, those of Nb₂O₅, SrTa₂O₆, LaLuO₃ and a bismuth borate.", "electronic_dielectric_constant": 2.74, "static_dielectric_constant": 7.38, "mean_born_charges_e": {"Al": 2.72, "O": -1.84, "Si": 3.24, "Zr": 4.41}}, "run_times": ["r²SCAN+rVV10 relaxation, perturbation theory with a field and Allen–Feldman sums in our DFT code (103 atoms): 448 s on 16 vCPUs (AMD EPYC)."]}